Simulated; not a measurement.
{"formula": "Ag2Au3Ga2", "space_group": "C2/m", "property": "orbital make-up of the electronic states", "method": {"name": "r²SCAN, with Löwdin's projections of the states", "program": "our DFT code", "known_error": "In our tests on 61 crystals, our DFT code and VASP agreed within 0.05 eV on a centre and 1 point on a share nine times in ten, but another choice of orbitals often changes a share by 10 to 60% of itself, and typically moves a centre by 0.1 eV, or by 0.3 for an early metal's d and 0.7 for a metal's p."}, "notes": ["Our DFT code projects the states on free atoms' orbitals, made orthogonal by Löwdin's method, and our own script averages over energy, so counts and shares are approximate.", "A shell's centre is the mean energy of the middle 80% of its filled states, over all its element's atoms, and its marks are the means around their 10% and 90% points. Its count includes its share of the bonds, so a formally empty shell has one too.", "Energies are from the Fermi level, and states are counted down to −12 eV, or −17 for Ga 4s and Ga 4p. A shell may have gaps between its marks, so its centre is a mean and needn't be a level. Weight in a distant band can pull a mark far out, and the centre too.", "Densities of states are of both spins, and are converged to about 5%, except beside narrow peaks and in dips. Those at the Fermi level are averaged over about 0.1 eV, so beside a steep edge they take in its tail.", "The rest of the states lies in shells that aren't named, such as most elements' outer s, or in no orbital, as between the atoms. Most metals' empty p shells aren't projected on, so their neighbours' counts and shares take in part of that weight.", "These states are calculated without spin–orbit coupling, which would split Au 5d."], "structure": {"cell": {"a": 9.81, "b": 3.957, "c": 6.635, "beta": 107.07}, "sites": [["Ag", "4i", 0.3958, 0, 0.2568], ["Au", "2a", 0, 0, 0], ["Au", "4i", 0.1314, 0, 0.4413], ["Ga", "4i", 0.3219, 0, 0.8145]], "relaxed_in": "r²SCAN", "starting_structure": "a calculated one from the Alexandria database"}, "values": {"filled_shells": {"Ag 4d": {"electrons_per_atom": 9.8, "centre_eV": -4.92, "lower_mark_eV": -6.3, "upper_mark_eV": -3.6}, "Au 5d": {"electrons_per_atom": 9.7, "centre_eV": -4.96, "lower_mark_eV": -6.6, "upper_mark_eV": -3.2}, "Ga 4s": {"electrons_per_atom": 1.5, "centre_eV": -6.4, "lower_mark_eV": -9.5, "upper_mark_eV": -1.0}, "Ga 4p": {"electrons_per_atom": 2.4, "centre_eV": -3.97, "lower_mark_eV": -7.5, "upper_mark_eV": -0.6}}, "states_at_the_fermi_level_per_eV_per_atom": 0.27, "mean_states_per_eV_per_atom_in_ranges_from_the_fermi_level": {"−1.5 to 0 eV": 0.29, "−0.3 to 0 eV": 0.27, "0 to 0.3 eV": 0.25, "0 to 1.5 eV": 0.29}, "shares_at_the_fermi_level_percent": {"Ga 4p": 42, "Au 5d": 13, "Ga 4s": 12, "Ag 4d": 6, "the rest": 26}, "states_at_the_fermi_level_per_eV_per_atom_of_its_element": {"Ag 4d": 0.056, "Au 5d": 0.082, "Ga 4s": 0.11, "Ga 4p": 0.4}}, "ground_state": {"method": "r²SCAN", "program": "our DFT code", "energy_above_hull_meV_per_atom": 81, "magnetic_order": "none"}, "notes_on_the_results": {"notes": ["Within 1.5 eV of the Fermi level the density of states, per eV and atom and averaged over about 0.1 eV, is highest (0.36) at +0.65 eV. Within 1.5 eV of the Fermi level it is lowest (0.25) at +0.30 eV."]}, "run_times": {"this_property": ["Our DFT code, r²SCAN single point with density of states (7 atoms, 600 k-points, 3,564-point k-mesh for the density of states): 72 s on 16 vCPUs (Intel Xeon)."]}}